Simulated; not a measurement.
{"fragment": "Al(CH3)2Cl", "formula": "AlC2H6Cl", "covered_by": "PF3*, 2 in the cell, or 1.9 a nm²", "face": "RuAl(100)", "about": "Part of a network of reactions for the thermal atomic layer deposition of RuAl on itself. The slab was cut from the crystal at rev-vdW-DF2's lattice (a = 2.993 Å), and is 8.8 Å thick, with its lowest 57% of atoms held and Al outermost. In rev-vdW-DF2 it had the lowest surface energy of 8 endings of 5 low-index faces that aren't polar, each in its smallest cell, at chemical potentials midway between those of the film's equilibria with its two neighbouring solids. In rev-vdW-DF2's tests of this slab with Cl, CO and an adatom, a finer k-mesh than the energies' moved an energy of adsorption by up to 0.02 eV (0.9%), a wider cell (where the site was the same) by 0.02 eV (0.9%), and more held layers by 0.02 eV (1.2%), where the percentages are of those energies' mean size.", "method": "Plane-wave PAW DFT in our DFT code. rev-vdW-DF2 made the structures and vibrations, from starts that learned potentials proposed, and r²SCAN+rVV10, optB88-vdW and RPBE are single points on those structures. optB88-vdW is close kin to rev-vdW-DF2, so their agreement shows little. RPBE has no dispersion, so it binds large fragments too weakly, to the slab and to each other. A star marks what is adsorbed. Energies are electronic, with no zero-point energy unless they say so. PET-MAD ran with D3 dispersion. The slab is Al48Ru36, with its lowest 48 atoms held, in a cell of 1.07 nm² by 27.5 Å, with a dipole correction. Its k-mesh is 2×2 shifted for structures and 3×3 for energies, which are extrapolated from a Gaussian smearing of 0.2 eV. Each energy had a search for lower electronic states. rev-vdW-DF2's also tested for a magnet, and the other methods have spin only where it found one. In a bond or a structure the slab's atoms are marked (s) and the layer's (l), and z is from the slab's highest atom under the layer alone. Atoms count as bonded within 1.22 times the sum of their covalent radii plus 0.1 Å, and hollows of different stacking aren't told apart. Wavenumbers are with the slab held still, so by the reduced mass the stretch of a bond to one of its atoms is too low, by up to about half where that atom is much the lighter. The layer is held still too, so the stretch of a heavy atom's bond to one of its light atoms can be several times too low. The layer's copies are spectators, and whatever the equation names is added to them. Every structure has that same count, which stay whole on the slab but are arranged anew, and its energy is taken against the layer alone, as its own search arranged it, which needn't be the lowest way. What is added can squeeze the spectators into the rest of a small cell, which can cost more than on a wide face at this coverage. Only a metal atom that is added, bare or in a complex, may bond to spectators, and not if one of its ligands is their like. Any other bond to one counts as another species, and so as another step. Whether such a layer would form, or last at a process's temperature, isn't tested here.", "the_layer_alone_in_rev-vdW-DF2": {"copies_by_their_bonds": {"F to 1 Al (×2); P to 4 Al": 2}}, "known_errors": ["Against 9 binding energies of H, O and small molecules on Ru, Rh and Ir, derived from measurements, the mean absolute error was 0.33 eV (29% of the mean size) in rev-vdW-DF2, 0.49 (43%) in r²SCAN+rVV10, 0.33 (29%) in optB88-vdW and 0.29 (25%) in RPBE. In rev-vdW-DF2, all of them were too strong. RPBE's error is mostly that of NH₃ and two alkanes, which it binds too weakly or not at all. In rev-vdW-DF2, 7 differences between them of over 0.2 eV (0.61 on average) were 25% off, and 100% had the right sign. So rev-vdW-DF2 missed our pass mark (0.2 eV and 25%, with differences under 50% off and 85% right in sign). Trends between faces are barely tested. No measured case had a halogen, a precursor or a large ligand, or was on Mo or a compound.", "In all 26 whole reactions that were checked against tabulated enthalpies (of metal halides, carbonyls and RuO₄), all four methods put the way from the gaseous precursor to the film too far uphill, by a mean 1.6 to 1.9 eV a molecule (47% to 57% of the mean size). Their spread doesn't show this error, and how it's shared among the steps is unknown.", "That check is of clean faces. Among spectators only two values were checked, water's binding among O on Ru and CO's barrier to burning among O on Rh (with 0.44 of a layer, against the measured 0.5), and the mean absolute error was 0.18 eV (20% of the mean size) in rev-vdW-DF2, 0.33 (37%) in r²SCAN+rVV10, 0.18 (21%) in optB88-vdW and 0.27 (30%) in RPBE. These are too few for a pass.", "A lower arrangement may exist. A fragment that is no step's reactant has seldom had such a start.", "Of 161 random states and tops on covered faces, a search twice as long from another seed found one lower by over 0.1 eV for 29 (18%), by 1.12 eV at most, and only a higher one for 25. It found one for 1 of the 2 that had none.", "In 14 random cases with no spin in the narrower cells, VASP's r²SCAN+rVV10 gave the saddles' heights over their two ends within 0.008 eV of this program's on average (1.0% of their mean size), and 0.04 eV at worst."], "search": "The learned potential PET-MAD relaxed 56 starts, and then 32 changes to the lowest. The starts brought the free molecule down onto the layer or into a hole in it, or took its poses from the clean face, so a lower form may lie behind a barrier. Some were set aside, as a spectator broke up (26 starts). Another learned potential relaxed the lowest again. DFT relaxed 6 of the proposed structures.", "reaction": "Al(CH3)2Cl(g) → Al(CH3)2Cl*", "its_energy_eV": {"covered": {"rev-vdW-DF2": -1.97, "r²SCAN+rVV10": -2.19, "optB88-vdW": -2.02, "RPBE": -0.86, "range": "1.33 eV, 76% of their mean size (0.22 eV without RPBE)", "signs": "agree"}, "clean": {"rev-vdW-DF2": -1.77, "r²SCAN+rVV10": -1.95, "optB88-vdW": -1.79, "RPBE": -0.88}}, "rise_from_the_clean_face_eV": {"rev-vdW-DF2": -0.19, "r²SCAN+rVV10": -0.24, "optB88-vdW": -0.23, "RPBE": 0.02, "range": "0.26 eV, 153% of their mean size (0.05 eV without RPBE)", "signs": "too near zero to tell"}, "entrance": "PET-MAD pressed the molecule through the layer onto the slab and lifted it off in several ways, and DFT relaxed only the highest point of the lowest one or two, with the height of its centre held and springs that keep its bonds from stretching far, which can raise it. A point whose layer then moved by over 0.8 Å is passed over, so the easiest way in may be lower. It lay 4.8 Å from the slab, and at -0.24 eV against the free molecule in rev-vdW-DF2. So no clear barrier over the gas was seen, but the potential may hide one further in.", "in_rev-vdW-DF2": {"bonded": "Al to 4 Al and 1 Ru; C to 1 Al; Cl to 1 Al", "bonded_on_the_clean_face": "Al to 4 Al and 1 Ru; C to 1 Al; Cl to 1 Al", "bonds_to_the_slab_Å": {"Al1–Al(s)": [2.62, 2.84, 2.91, 3.04], "Al1–Ru(s)": [2.62], "C2–Al(s)": [2.2], "Cl10–Al(s)": [2.33]}, "own_bonds_Å": {"Al1–C2": 2.15, "Al1–C6": 1.98, "Al1–Cl10": 2.37}, "bader_charge_e": -0.29, "bader_charges_e": {"Al1": 2.09, "C2": -0.92, "C6": -0.73, "Cl10": -0.88}, "work_function_eV": {"the_layer_alone": 5.1, "with_it": 5.0}, "to_the_nearest_spectators_Å": ["C6–P(l) 3.68", "Al1–P(l) 4.49"], "structure_Å": "Al1 0.00 0.00 1.68; C2 -1.98 -0.59 2.26; H3 -1.80 0.05 3.15; H4 -1.87 -1.64 2.58; H5 -3.07 -0.43 2.11; C6 1.14 -0.77 3.10; H7 0.59 -1.51 3.70; H8 1.46 0.04 3.77; H9 2.06 -1.27 2.73; Cl10 -0.19 2.27 2.33; Ru(s) 0.23 0.02 -0.93; Al(s) 2.49 0.47 0.01; Al(s) -2.02 -0.41 0.07; Al(s) 0.71 -2.26 -0.01; Al(s) -0.23 2.27 0.00; P(l) 1.06 -4.20 1.76; P(l) 4.39 0.93 1.78"}, "doubts": ["Some of these results are doubtful; see the notes after them."], "notes_on_the_results": {"doubts": ["In rev-vdW-DF2 1 of 6 starts of Al(CH3)2Cl* didn't stay as they were. The lowest of those bonded to a spectator, or changed or pushed off one, 0.22 eV above the given state."]}, "run_times": ["a search for a fragment's layers with the learned potential PET-MAD (100 atoms): 693 s on 16 vCPUs (AMD EPYC).", "anneals by molecular dynamics, and relaxations with a learned potential, and not DFT (92 atoms): 126 s on one shared H100.", "relaxations with a learned potential, and not DFT, 2 runs (92 to 102 atoms): 1 s each on one shared H100.", "rev-vdW-DF2 relaxation of a slab in our DFT code, 11 runs (92 to 102 atoms): 71 to 517 s each on 16 vCPUs (AMD EPYC, Intel Xeon).", "rev-vdW-DF2 single point on a slab in our DFT code, with a search for lower electronic states, 7 runs (92 to 102 atoms): 46 to 498 s each on 16 vCPUs (AMD EPYC, Intel Xeon).", "a search for a fragment's poses with the learned potential PET-MAD (94 atoms): 673 s on 16 vCPUs (AMD EPYC).", "a search for a fragment's poses among spectators with the learned potential PET-MAD (102 atoms): 950 s on 16 vCPUs (Intel Xeon).", "r²SCAN+rVV10 single point on a slab in our DFT code, with a search for lower electronic states, 4 runs (92 to 102 atoms): 138 to 582 s each on 16 vCPUs (AMD EPYC, Intel Xeon).", "optB88-vdW single point on a slab in our DFT code, with a search for lower electronic states, 4 runs (92 to 102 atoms): 46 to 134 s each on 16 vCPUs (Intel Xeon).", "RPBE single point on a slab in our DFT code, with a search for lower electronic states, 4 runs (92 to 102 atoms): 28 to 86 s each on 16 vCPUs (AMD EPYC, Intel Xeon).", "rev-vdW-DF2 force constants of an adsorbate by finite differences in our DFT code, 2 runs (102 atoms): 611 to 942 s each on 16 vCPUs (AMD EPYC, Intel Xeon).", "rev-vdW-DF2 relaxation with a molecule's height held in our DFT code, with the learned potential PET-MAD choosing the steps, 2 runs (102 atoms): 266 to 328 s each on 16 vCPUs (Intel Xeon)."]}